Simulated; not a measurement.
{"formula": "CsBaAs3", "space_group": "C2/m", "property": "refractive index and optical absorption", "method": {"name": "r²SCAN+rVV10 by independent particles, moved to HSE06's gap, without excitons, local fields, phonons or spin–orbit coupling", "program": "dft", "known_error": "In our tests on 54 crystals with direct gaps over 1.2 eV, it missed the refractive index measured below the gap by 3% on average, while Abbe numbers were about a quarter too high, and absorption near the edge was often only half the measured."}, "notes": ["Local fields, which are strong in a molecule or a molecular ion, would lower the index most along its bonds, and can halve the birefringence.", "The onsets share the error of HSE06's gap. In our tests on 150 semiconductors to which it gave 1 to 4 eV, HSE06 missed the measured gap by 0.3 eV on average, and was up to about 1 eV too narrow in ionic ones.", "Coordinates of k are in the reciprocal axes of the conventional cell."], "caution": "Some of these results are doubtful; see the notes after them.", "structure": {"cell": {"a": 9.641, "b": 8.702, "c": 9.529, "beta": 119.44}, "sites": [["Cs", "4g", 0, 0.2344, 0], ["Ba", "4i", 0.2609, 0, 0.4857], ["As", "4i", 0.1899, 0, 0.7833], ["As", "8j", 0.0403, 0.2347, 0.6458]], "relaxed_in": "r²SCAN+rVV10", "starting_structure": "a guess, made by putting other elements into another crystal's structure, and relaxing or resizing it with learned potentials"}, "values": {"refractive_index_at_long_wavelengths": 2.77, "electronic_permittivity": 7.67, "refractive_index_at_589_nm": 2.99, "refractive_index_at_589_nm_by_polarisation": {"along a": 2.62, "perpendicular to the ab plane": 3.15, "along b": 3.2}, "birefringence_at_long_wavelengths": 0.355, "birefringence_at_589_nm": 0.579, "abbe_number": null, "onset_of_direct_absorption_at_1_per_μm_eV": 1.22, "onset_above_band_gap_eV": 0.14, "onset_of_direct_absorption_at_10_per_μm_eV": 2.44, "direct_absorption_at_589_nm_per_μm": 5.9, "efficiency_of_an_ideal_solar_cell_0.5_μm_thick_by_direct_absorption_percent": 28.4}, "ground_state": {"method": "r²SCAN+rVV10", "program": "dft", "energy_above_hull_meV_per_atom": 16, "magnetic_order": "none"}, "notes_on_the_results": {"notes": ["Every transition is moved up by 0.39 eV, which makes the least direct gap 1.16 eV, as in HSE06. The band gap in HSE06 is 1.08 eV, and without phonons nothing is absorbed between the two.", "The transition across r²SCAN+rVV10's least direct gap, at a point near k = (0, 0.69, 0.5), is weak: its Kane energy 2|p|²/m is 0.13 eV, as a mean over polarisations. The first transition at that point whose mean Kane energy is 1 eV or more lies 1.91 eV higher.", "Some polarisation reaches 1 per μm at 1.16 eV, and at 1.33 eV all of them do, a spread of 0.17 eV. The first polarisation lies at 24° from a and the last nearly perpendicular to the ab plane, 73° apart.", "Up to 8 eV, the mean ε₂, smoothed by 0.1 eV, has peaks of 1.7 at 1.5 eV, 12 at 4.2 eV and 8.9 at 6.1 eV.", "Light of 589 nm lies above the direct gap, so the index there is the real part of a complex one, which we haven't tested and which can change fast with the wavelength. The mean index rises by 0.3096 from 656 to 486 nm, for an Abbe number of 6.4, which doesn't count, since the crystal absorbs at or near those wavelengths.", "Sunlight (AM1.5G) offers 44.7 mA/cm² above the band gap of 1.08 eV, of which a film 500 nm thick on a mirror, with no reflection at its front, absorbs 39.6 by direct transitions. With only the radiative loss of a perfect absorber with that gap, a film's efficiency would be 28.4%.", "The remaining notes are on the crystal's structure and ground state.", "At its size, the gap in r²SCAN+rVV10 is typically 20 to 40% too narrow, by our tests, and can be under half the real one."]}, "run_times": {"this_property": ["HSE06 single point with band energies (10 atoms, 45 k-points, bands at 11 k-points): 26 s on 16 vCPUs (AMD EPYC).", "r²SCAN+rVV10 single point with independent-particle optics (10 atoms, 120 k-points, 60-point k-mesh for the optics, 134 bands, k·p interpolation between the k-points): 23 s on 16 vCPUs (AMD EPYC).", "r²SCAN+rVV10 single point with independent-particle optics (10 atoms, 120 k-points, 1 k-point for the optics, 28 empty bands): 21 s on 16 vCPUs (AMD EPYC).", "Together these used 19 vCPU-minutes."]}}